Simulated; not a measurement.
{"property": "migration barrier of a dopant or an impurity", "host": "Sc2O3", "host_structure": "bixbyite", "guest": "He", "defect": "interstitial He", "charge": 0, "unpaired_electrons": 0, "choice_of_charge": "Only this charge was tried. It needn't be the stable one at a given Fermi level.", "definition": "The highest point of the lowest path that was found on which the guest can travel without end in at least one direction, counted from the defect's lowest form (a form is a relaxed local minimum), at a fixed charge and spin. As for diffusion in equilibrium, the path needn't pass through that form, though a guest that starts there has to get out of it first. The guest may take a host atom's site while that atom stays beside it (within 3.3 Å for the lowest form, unless the path has a lower one, and about 4.7 Å on the way, or 0.3 Å more in the larger cell). It leaves out the energy to form the defect, and any trapping at others.", "method": "Plane-wave PAW DFT in our DFT code, on the host's r²SCAN lattice, with the supercell fixed and all atoms free. Forms were relaxed from many starts and joined by climbing-image elastic bands, in r²SCAN at 420 eV, in 80 sites with one mean-value k-point. The search then went on from its low forms and hops in 320 sites with the Γ point. In all it took 73 relaxations and 23 bands in r²SCAN. r²SCAN's barrier is from single points on the deciding structures, at 520 eV with one mean-value k-point. HSE06's adds to each of those the change from r²SCAN to HSE06 in the 80-site cell, where both relaxed the forms and the bands. HSE06 had no search of its own. The barrier has no spin polarisation. Single points at 420 eV, with the searches' k-points, then tested the lowest form and the highest saddle against r²SCAN's triplet and, if that lay under 2.5 eV above, against a start with opposite spins. Warnings about magnetism can come from those. There is no zero-point, thermal, spin–orbit or added dispersion term.", "known_errors": "Against measured barriers of interstitials, r²SCAN missed 13 in covalent semiconductors, mostly silicon, by 0.11 eV on average (at worst 0.75 too low); 5 of H, Li and He in TiO₂, SnO₂ and In₂O₃ by 0.42 eV on average (at worst 1.15 too low); and 10 loosely measured ones, most in nitrides, by 0.43 eV on average (at worst 1.15 too low). HSE06 did about as well. None was of a halogen or in HfO₂, ZrO₂ or Al₂O₃, and a measured barrier can include trapping or be along a harder direction. The search can miss a lower form or path. A second one, with other random starts and twice the effort, moved 3 of 97 barriers by over 0.1 eV. VASP, on the same structures, came within 0.02 eV of 18 r²SCAN barriers of closed-shell defects in hosts with a gap, on average, and 0.11 at worst.", "migration_barrier_eV": {"r2SCAN": 1.1, "HSE06": 1.08}, "r2SCAN_barrier_is_for_travel": "in all three dimensions", "directions": {"about": "These are r²SCAN's as relaxed, and those by extent count from form A. Directions and planes are in the conventional cell, and stand for their equivalents, which together may span more dimensions than one path does. All but the lowest had a lighter search, and so are upper bounds.", "r2SCAN_barriers_by_extent_of_travel_eV": {"in all three dimensions": 1.11}}, "path": {"about": "Structures and energies here are r²SCAN's as relaxed, before the final single points, and energies count from form A. A letter stands for all of a form's copies by symmetry, and a hop may be taken either way. Up to five of the lowest forms are listed, with those on the path. Other atoms than those named may lie well off their sites.", "forms": {"A": {"r2SCAN_energy_eV": 0.0, "is": "He between the sites. Nearest to the guest are 6 O at 2.27 to 2.30 Å and 4 Sc at 2.31 to 2.35 Å."}, "B": {"r2SCAN_energy_eV": 0.18, "is": "He between the sites. Nearest to the guest are 6 O at 2.23 Å and at least 6 Sc at 2.51 Å."}, "C": {"r2SCAN_energy_eV": 0.62, "is": "He between the sites. Nearest to the guest are 1 Sc at 2.04 Å, 4 O at 2.06 to 2.10 Å, 2 O at 2.35 Å and 4 Sc at 2.49 to 2.51 Å."}}, "hops": [{"hop": 1, "between": ["A", "C"], "largest_moves": "He by 2.3 Å", "r2SCAN_energies_along_it_eV": [0.0, 0.22, 0.82, 1.11, 0.83, 0.62], "is_the_highest": true}], "a_sequence_of_hops_that_repeats": [1, 1], "at_the_highest_saddle": "Nearest to the guest are 3 O at 1.96 to 1.97 Å and 2 Sc at 2.12 to 2.21 Å."}, "r2SCAN_as_relaxed_by_sites_in_the_supercell_eV": {"80": 1.11, "320": 1.1, "80, for the larger cell's form and saddle": 1.11}, "structures": {"about": "The cells are the host's r²SCAN ones. The atoms are those within 4.5 Å of the guest, in Å from it, as r²SCAN relaxed them. The saddle needn't lie beside the lowest form.", "space_group": "Ia-3 (206)", "conventional_cell_ang": [[9.835, 0.0, 0.0], [0.0, 9.835, 0.0], [0.0, 0.0, 9.835]], "supercell_ang": [[-9.835, 9.835, 9.835], [9.835, -9.835, 9.835], [9.835, 9.835, -9.835]], "lowest_form": ["He 0.00 0.00 0.00", "O -0.42 -0.04 -2.23", "O 2.23 -0.42 0.04", "O -0.04 2.23 0.42", "O -0.04 0.06 2.30", "O 0.06 -2.30 0.04", "O -2.30 -0.04 -0.06", "Sc 1.49 1.14 1.35", "Sc 1.14 -1.36 -1.49", "Sc -1.36 1.49 -1.14", "Sc -1.36 -1.35 1.35", "O 2.64 2.28 -0.05", "O 2.28 0.05 -2.64", "O 0.05 2.64 -2.28", "O 2.64 -0.04 2.73", "O -0.04 -2.73 -2.64", "O -2.73 2.64 0.04", "O -0.40 -2.63 2.73", "O -2.73 -0.40 2.63", "O -2.63 -2.73 0.40", "Sc 3.58 0.76 -1.12", "Sc 1.12 3.59 -0.76", "Sc 0.76 1.12 -3.59", "Sc 1.12 -1.33 3.45", "Sc -1.33 -3.45 -1.12", "Sc -3.45 1.12 1.33", "Sc 3.59 -1.34 1.34", "Sc -1.34 3.59 1.34", "Sc -1.34 -1.34 -3.59", "Sc 0.77 -3.80 1.34", "Sc -1.34 0.77 3.80", "Sc -3.80 -1.34 -0.77", "O 2.29 -2.73 2.28", "O -2.28 2.29 2.73", "O -2.73 -2.28 -2.29", "O 2.19 2.64 2.63", "O 2.64 -2.63 -2.19", "O -2.63 2.19 -2.64"], "highest_saddle": ["He 0.00 0.00 0.00", "O -0.98 -0.57 -1.59", "O 1.53 -0.70 1.03", "O -0.97 1.67 0.41", "Sc 0.44 -2.01 -0.52", "Sc 0.43 0.87 1.98", "Sc -2.46 0.52 -0.55", "Sc 2.54 0.48 -0.48", "O 1.77 -1.02 -1.77", "O 1.77 2.01 0.78", "O 1.32 1.65 -1.89", "Sc 0.38 0.15 -2.99", "Sc 0.38 2.97 -0.52", "O -0.54 -0.66 2.99", "O -0.97 -2.88 0.77", "O -3.12 -1.01 0.76", "Sc -2.06 -1.95 2.29", "O -0.52 -3.24 -1.90", "O 1.70 -3.37 0.41", "O -0.98 2.03 3.11", "Sc -2.07 -1.96 -2.65", "Sc 2.92 -1.99 1.63", "Sc -2.07 2.98 1.58", "O -3.62 1.68 0.86", "O 4.10 -0.57 0.41", "O -3.63 -0.67 -1.92", "O 1.69 1.58 3.47", "O -3.15 2.03 -1.83", "O -0.54 4.28 0.87", "O -0.54 1.67 -4.05", "O -1.00 3.91 -1.82", "O -1.00 -1.03 -4.20"]}, "warnings_in_any_run_including_those_set_aside": {"cutoff_below_recommended": "The cutoff of 420 eV is below the recommended 700 eV.", "neb_end_point": "The first end point is at least 0.616 eV higher than another geometry on the same side of the energy maximum, so the barrier from this end point is underestimated.", "lost_moment": "An atom or the cell lost its initial magnetic moment."}, "run_times": ["a first look at one charge, with several r²SCAN relaxations side by side, in our DFT code (81 atoms): 197 s on 16 vCPUs (AMD EPYC).", "a stretch of the search, which is many r²SCAN relaxations and elastic bands, in our DFT code, 2 runs (81 to 321 atoms): 1,417 to 1,993 s each on 16 vCPUs (AMD EPYC).", "r²SCAN single point, in our DFT code, 2 runs (81 atoms): 19 to 21 s each on 16 vCPUs (AMD EPYC).", "r²SCAN single point, at the higher cutoff and on the finer mesh, in our DFT code, 3 runs (321 atoms): 121 to 172 s each on 16 vCPUs (AMD EPYC).", "relaxations in r²SCAN and then in HSE06, in our DFT code, 2 runs (81 atoms): 98 to 145 s each on 16 vCPUs (AMD EPYC).", "elastic bands in r²SCAN and then in HSE06, with their ends' relaxations, in our DFT code (81 atoms): 396 s on 16 vCPUs (AMD EPYC).", "HSE06 single point, in our DFT code (81 atoms): 147 s on 16 vCPUs (AMD EPYC).", "r²SCAN single points that test a closed shell against spin-polarised states, in our DFT code, 3 runs (81 to 321 atoms): 56 to 363 s each on 16 vCPUs (AMD EPYC)."]}